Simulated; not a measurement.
{"material": "amorphous Si₆₂Al₂₀B₁₂P₆ oxide", "nominal_atomic_percent": {"Al": 6.97, "B": 4.18, "O": 65.16, "P": 2.09, "Si": 21.6}, "how_its_cells_were_made": "The learned potential PET-MAD-S 1.6 cooled 6 melts of about 101 atoms (starting temperature 4300 to 4500 K) at 120 K/ps, with its pressure corrected to DFT's, to 45% of their starting temperature, and then to 300 K in a few ps. VASP, in r²SCAN+rVV10 without spin, then relaxed each glass's atoms and volume at 0 K. Springs kept the hot anions from pairing. So fast a quench leaves more disorder than a real glass has, and the composition may really crystallise or unmix.", "cell": "Number 2 of 6. One cell's values scatter about the glass's.", "atoms_in_the_cell": {"Al": 7, "B": 3, "O": 64, "P": 2, "Si": 22}, "structure": {"method": "A learned potential's quench, last relaxed in r²SCAN+rVV10 by our DFT code.", "cubic_cell_side_angstrom": 11.198, "positions_angstrom": {"Al": [[0.44, 0.54, 6.46], [0.19, 3.11, 0.23], [8.96, 9.56, 10.48], [7.05, 2.95, 2.1], [5.19, 6.59, 2.43], [0.71, 5.97, 9.5], [5.79, 0.65, 5.08]], "B": [[7.67, 5.61, 1.74], [2.13, 4.08, 9.36], [2.95, 8.52, 6.81]], "O": [[6.43, 6.14, 10.36], [1.36, 8.29, 0.88], [3.14, 0.24, 1.7], [10.97, 10.04, 5.61], [3.47, 1.82, 10.89], [5.0, 0.53, 3.4], [2.14, 0.35, 6.38], [7.4, 0.24, 4.62], [9.03, 6.47, 7.84], [11.09, 6.28, 11.11], [8.73, 8.86, 6.8], [2.17, 7.58, 3.33], [3.94, 4.02, 4.61], [4.78, 10.97, 6.16], [8.5, 4.21, 10.01], [10.07, 10.89, 10.3], [3.0, 8.76, 5.47], [5.78, 0.31, 10.3], [9.43, 8.81, 4.26], [3.41, 2.72, 2.25], [5.93, 3.36, 10.13], [6.88, 4.72, 8.19], [8.86, 6.19, 1.36], [11.14, 6.72, 2.44], [6.67, 7.21, 7.32], [7.6, 10.19, 0.28], [2.67, 7.27, 7.28], [1.37, 0.83, 9.73], [0.82, 7.76, 9.49], [1.11, 4.13, 10.26], [10.66, 4.19, 1.34], [10.04, 8.58, 0.18], [3.19, 9.52, 7.68], [8.31, 2.12, 2.84], [4.73, 7.34, 3.93], [3.76, 9.59, 3.1], [5.81, 3.48, 3.32], [6.29, 4.95, 5.65], [5.75, 2.29, 5.68], [9.92, 4.62, 6.0], [9.31, 2.86, 7.82], [4.58, 5.56, 7.46], [2.48, 5.41, 9.07], [4.12, 5.23, 2.15], [9.91, 0.32, 3.73], [10.71, 7.23, 6.07], [3.75, 0.7, 8.45], [0.04, 2.18, 6.04], [8.79, 2.3, 5.33], [0.37, 9.47, 2.96], [0.12, 5.37, 8.02], [2.67, 3.02, 8.77], [6.34, 1.83, 0.99], [7.37, 4.38, 1.22], [6.87, 6.28, 2.56], [4.9, 7.45, 0.94], [5.69, 9.02, 10.36], [10.77, 0.37, 7.93], [4.2, 7.22, 9.52], [5.34, 10.3, 1.32], [10.4, 2.24, 10.09], [7.86, 1.69, 9.8], [8.15, 8.59, 9.27], [1.19, 1.98, 1.03]], "P": [[6.13, 10.26, 11.14], [4.34, 10.81, 2.44]], "Si": [[3.49, 11.03, 7.08], [6.45, 1.87, 10.61], [3.45, 8.24, 4.03], [8.11, 7.8, 7.88], [6.16, 5.66, 7.11], [0.23, 7.96, 10.96], [5.34, 7.38, 10.64], [8.57, 1.23, 4.13], [9.94, 8.63, 5.8], [10.45, 10.04, 3.95], [2.76, 1.75, 1.16], [5.51, 3.68, 5.01], [10.97, 0.66, 9.47], [8.97, 2.8, 9.36], [6.91, 4.66, 9.81], [10.39, 5.76, 1.35], [9.88, 3.0, 6.28], [2.81, 1.52, 9.43], [10.26, 5.89, 6.95], [3.54, 6.42, 8.3], [0.92, 8.01, 2.43], [4.16, 3.92, 2.99]]}}, "density": {"method": "The volume that VASP's r²SCAN+rVV10 gave after the learned potential's quench.", "known_error": "It was 4% from the measured density (root mean square) in 45 oxide glasses and dense films.", "g_per_cm3": 2.28}, "thermal_conductivity": {"method": "Calculated by the harmonic theory of Allen and Feldman, in r²SCAN+rVV10 without spin, by our plane-wave PAW DFT code. That relaxed the cell's atoms again at its volume, to 0.003 eV/Å, and found its force constants by perturbation theory, at 500 eV and Γ. They were interpolated to 4×4×4 wavevectors, with the long-ranged forces of the Born charges. A mode's diffusivity sums its couplings to the others by the heat flux, and we gave that sum's delta function a Gaussian's standard deviation of 1.6 meV, which is four spacings of the lower half of the modes. The modes have Bose–Einstein statistics, and the structure is frozen at every temperature. Anharmonicity, the long free paths of sound waves, any electrons' heat and a film's interfaces are left out.", "known_error": "It usually reads low, and it failed its check on films. For about 55 bulk oxide glasses at room temperature, it gave a median 0.8 of the measured value, and 0.65 to 1.1 for eight in ten. About a quarter of those were measured as diffusivities, which we multiplied by our own heat capacities. For 19 oxide and nitride films the median was 0.8 too, but that range was 0.5 to 1.6, and it predicted the changes between one laboratory's films no better than assuming none. In–Zn and In–Ga–Zn oxides read 0.45 to 0.75, and no oxide of Hf or Zr could be checked. Other temperatures are nearly unchecked, and the cold values can be much lower still, as Si₃N₄'s was at 100 K.", "at_300_k_w_per_m_k": 0.859, "along_x_y_and_z_at_300_k_w_per_m_k": [0.73, 1.01, 0.837], "by_temperature_w_per_m_k": {"100 K": 0.444, "150 K": 0.605, "200 K": 0.716, "250 K": 0.798, "300 K": 0.859, "400 K": 0.943, "500 K": 0.997, "600 K": 1.03}}, "dielectric_response": {"method": "Perturbation theory in r²SCAN+rVV10 by our DFT code, on a shifted 2×2×2 mesh, with the ions' part from the harmonic modes at Γ. One soft mode can dominate that part in a cell.", "known_error": "These weren't themselves checked against measurements. In 356 oxide cells both constants were a median 2% above those of a method in VASP, whose static constant erred by about 25% against measured oxides. That one was 1.6 to 1.8 times too high for five of nine films with much La or Zr, and only 0.4 to 0.6 of the four highest measured constants, those of Nb₂O₅, SrTa₂O₆, LaLuO₃ and a bismuth borate.", "electronic_dielectric_constant": 2.21, "static_dielectric_constant": 4.15, "mean_born_charges_e": {"Al": 2.66, "B": 2.15, "O": -1.59, "P": 3.81, "Si": 3.14}}, "run_times": ["r²SCAN+rVV10 relaxation, perturbation theory with a field and Allen–Feldman sums in our DFT code (98 atoms): 518 s on 16 vCPUs (AMD EPYC)."]}